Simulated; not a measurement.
{"formula": "Cu2HgSnTe2Se2", "space_group": "Fmm2", "property": "Mössbauer parameters", "of": {"nucleus": "119Sn"}, "method": {"name": "r²SCAN+rVV10", "program": "dft", "known_error": "In our tests its isomer shifts missed 27 measured ones by 0.12 mm/s on average, and its splittings were typically a quarter off, and too large for tin(II)."}, "notes": ["The parameters are for atoms at rest. Velocities are for the γ ray of 23.87 keV. The splitting has the sign of eQVzz, for the excited level's tabulated quadrupole moment Q of −132 mb (Stone, IAEA, INDC(NDS)-0833, 2021).", "The isomer shift is against CaSnO₃ or SnO₂, from the density at the nucleus by a straight line that is fitted to the measured shifts of 27 sites. How well it ranks similar crystals hasn't been tested.", "Spin–orbit coupling is left out, which can move the gradients at and beside Hg, Sn and Te. In our tests it moved some heavy elements' by next to nothing, and Bi's in Bi₂Se₃ by over half.", "The remaining notes are on the crystal's structure and ground state.", "r²SCAN+rVV10 puts Cu's and Ag's filled d levels too high, so such a compound's gap is typically 0.6 to 1.1 eV too narrow, and can close."], "structure": {"cell": {"a": 8.555, "b": 8.524, "c": 11.837}, "sites": [["Cu", "8b", 0.25, 0.25, 0], ["Hg", "4a", 0, 0, 0.232], ["Sn", "4a", 0, 0, 0.7312], ["Te", "8d", 0.2472, 0, 0.8822], ["Se", "8c", 0, 0.2428, 0.5974]], "relaxed_in": "r²SCAN+rVV10", "starting_structure": "a calculated one from the Open Quantum Materials Database"}, "values": {"sites": {"Sn": {"isomer_shift_mm_per_s": 2.01, "quadrupole_splitting_mm_per_s": -0.21, "Vzz_1e21_V_per_m2": 2.5, "asymmetry": 0.02, "Vzz_axis": "along b"}}}, "ground_state": {"method": "r²SCAN+rVV10", "program": "dft", "energy_above_hull_meV_per_atom": 32, "magnetic_order": "none"}, "notes_on_the_results": {"notes": ["By Löwdin's projections, Sn's valence shell holds 1.40 s and 2.13 p electrons, of which the p orbital along the axis of Vzz holds 0.68 electrons, and the two across it 0.73 each on average. These counts move charge from anions to cations, so they compare only between sites with like neighbours, and to about 0.03 electron. In our tests an imbalance of under 0.2 electron followed the gradient poorly. In a few test crystals an s electron was worth about +3.6 mm/s of shift, and a p electron −0.4."]}, "run_times": {"this_property": ["r²SCAN+rVV10 single point with electric field gradients, 2 runs (8 atoms): 38 s (864 k-points) and 43 s (2,025 k-points) on 16 vCPUs (AMD EPYC).", "r²SCAN+rVV10 single point (8 atoms, 432 k-points): 23 s on 16 vCPUs (AMD EPYC).", "Together these used 28 vCPU-minutes."]}}